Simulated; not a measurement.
{"formula": "Ba5Sb3F", "space_group": "I4/mcm", "property": "shifts of the vibrations at Γ with pressure", "method": {"name": "harmonic modes at Γ, from force constants by displacements in r²SCAN+rVV10, in cells with 2% less and more volume, with the shape and atoms relaxed", "program": "The DFT code, with our own scripts for the modes and their slopes", "known_error": "In our tests on 14 insulators without moments, half of 62 measured slopes, all under 10 cm⁻¹ per GPa, were met within 0.4, and nine in ten within 1.1."}, "notes": ["A Grüneisen parameter is −d ln ν/d ln V, and a slope is that times the frequency over the bulk modulus, both at zero pressure and 0 K.", "Under 50 cm⁻¹ neither a Grüneisen parameter nor a slope counts as a value, since a small error in the forces can change them much.", "In our tests, two codes' Grüneisen parameters differed by up to 0.15 for lines above 170 cm⁻¹, and mostly by up to 0.4 for those from 90 to 150, and none under 90 was compared. For a line near 90 cm⁻¹ that pressure softens fast, they were −5.9 and −4.4.", "Polar modes are taken at their transverse frequencies.", "The values leave out spin–orbit coupling.", "The remaining notes are on the crystal's structure and ground state.", "Without spin–orbit coupling, a narrow gap in r²SCAN+rVV10 of a compound of Sb, Te, Hg or Tl can be too wide as well as too narrow.", "With spin–orbit coupling a gap in r²SCAN+rVV10 is usually too narrow, so it needn't be nearer the real one than the gap without."], "caution": "Some of these results are doubtful; see the notes after them.", "structure": {"cell": {"a": 9.401, "c": 15.391}, "sites": [["Ba", "4c", 0, 0, 0], ["Ba", "16l", 0.1532, 0.6532, 0.1426], ["Sb", "4a", 0, 0, 0.25], ["Sb", "8h", 0.3488, 0.8488, 0], ["F", "4b", 0, 0.5, 0.25]], "relaxed_in": "r²SCAN+rVV10", "starting_structure": "a guess, made by putting other elements into another crystal's structure, and relaxing or resizing it with learned potentials"}, "values": {"highest_mode_slope_cm-1_per_GPa": 10.3, "highest_mode_gruneisen_parameter": 1.25, "least_gruneisen_parameter_of_modes_from_50_cm-1": 0.2, "modes": [{"frequency_cm-1": 30, "symmetry": "A1u", "allowed_in": "neither Raman nor infrared", "gruneisen_parameter": null, "slope_cm-1_per_GPa": null, "kinetic_energy_and_motion": "Ba 100%"}, {"frequency_cm-1": 41, "symmetry": "Eg", "allowed_in": "Raman", "gruneisen_parameter": null, "slope_cm-1_per_GPa": null, "kinetic_energy_and_motion": "Ba 66%, Sb 31%"}, {"frequency_cm-1": 45, "symmetry": "B2u", "allowed_in": "neither Raman nor infrared", "gruneisen_parameter": null, "slope_cm-1_per_GPa": null, "kinetic_energy_and_motion": "Ba 100%"}, {"frequency_cm-1": 49, "symmetry": "Eu", "allowed_in": "infrared", "gruneisen_parameter": null, "slope_cm-1_per_GPa": null, "kinetic_energy_and_motion": "Ba 85%, Sb 15%"}, {"frequency_cm-1": 52, "symmetry": "A2u", "allowed_in": "infrared", "gruneisen_parameter": 1.4, "slope_cm-1_per_GPa": 2.5, "kinetic_energy_and_motion": "Ba 98%"}, {"frequency_cm-1": 52, "symmetry": "B1g", "allowed_in": "Raman", "gruneisen_parameter": 1.6, "slope_cm-1_per_GPa": 2.8, "kinetic_energy_and_motion": "Ba 96%"}, {"frequency_cm-1": 53, "symmetry": "A2g", "allowed_in": "neither Raman nor infrared", "gruneisen_parameter": 3.0, "slope_cm-1_per_GPa": 5.3, "kinetic_energy_and_motion": "Ba 88%"}, {"frequency_cm-1": 53, "symmetry": "B1u", "allowed_in": "neither Raman nor infrared", "gruneisen_parameter": 0.7, "slope_cm-1_per_GPa": 1.3, "kinetic_energy_and_motion": "Ba 85%"}, {"frequency_cm-1": 54, "symmetry": "Eg", "allowed_in": "Raman", "gruneisen_parameter": 2.4, "slope_cm-1_per_GPa": 4.4, "kinetic_energy_and_motion": "Ba 74%, Sb 26%"}, {"frequency_cm-1": 60, "symmetry": "Eu", "allowed_in": "infrared", "gruneisen_parameter": 3.3, "slope_cm-1_per_GPa": 6.6, "kinetic_energy_and_motion": "Sb 67%, Ba 33%"}, {"frequency_cm-1": 63, "symmetry": "Eg", "allowed_in": "Raman", "gruneisen_parameter": 2.1, "slope_cm-1_per_GPa": 4.5, "kinetic_energy_and_motion": "Sb 62%, Ba 35%"}, {"frequency_cm-1": 67, "symmetry": "B2g", "allowed_in": "Raman", "gruneisen_parameter": 0.2, "slope_cm-1_per_GPa": 0.5, "kinetic_energy_and_motion": "Ba 76%, Sb 21%"}, {"frequency_cm-1": 68, "symmetry": "A2u", "allowed_in": "infrared", "gruneisen_parameter": 2.9, "slope_cm-1_per_GPa": 6.6, "kinetic_energy_and_motion": "Sb 70%, Ba 30%"}, {"frequency_cm-1": 70, "symmetry": "Eg", "allowed_in": "Raman", "gruneisen_parameter": 1.1, "slope_cm-1_per_GPa": 2.6, "kinetic_energy_and_motion": "Ba 78%, Sb 22%"}, {"frequency_cm-1": 72, "symmetry": "A2g", "allowed_in": "neither Raman nor infrared", "gruneisen_parameter": 1.7, "slope_cm-1_per_GPa": 4.0, "kinetic_energy_and_motion": "Sb 88%"}, {"frequency_cm-1": 72, "symmetry": "Eu", "allowed_in": "infrared", "gruneisen_parameter": 0.9, "slope_cm-1_per_GPa": 2.1, "kinetic_energy_and_motion": "Ba 80%, Sb 19%"}, {"frequency_cm-1": 75, "symmetry": "Eu", "allowed_in": "infrared", "gruneisen_parameter": 0.3, "slope_cm-1_per_GPa": 0.7, "kinetic_energy_and_motion": "Ba 63%, Sb 35%"}, {"frequency_cm-1": 79, "symmetry": "A2u", "allowed_in": "infrared", "gruneisen_parameter": 0.4, "slope_cm-1_per_GPa": 1.0, "kinetic_energy_and_motion": "Ba 64%, Sb 32%"}, {"frequency_cm-1": 81, "symmetry": "A1g", "allowed_in": "Raman", "gruneisen_parameter": 0.4, "slope_cm-1_per_GPa": 1.2, "kinetic_energy_and_motion": "Ba 78%, Sb 22%"}, {"frequency_cm-1": 87, "symmetry": "B1g", "allowed_in": "Raman", "gruneisen_parameter": 1.4, "slope_cm-1_per_GPa": 4.1, "kinetic_energy_and_motion": "Sb 96%"}, {"frequency_cm-1": 92, "symmetry": "B1u", "allowed_in": "neither Raman nor infrared", "gruneisen_parameter": 1.1, "slope_cm-1_per_GPa": 3.5, "kinetic_energy_and_motion": "Sb 80%, Ba 20%"}, {"frequency_cm-1": 93, "symmetry": "A1u", "allowed_in": "neither Raman nor infrared", "gruneisen_parameter": 1.0, "slope_cm-1_per_GPa": 3.2, "kinetic_energy_and_motion": "Ba 100%"}, {"frequency_cm-1": 94, "symmetry": "Eu", "allowed_in": "infrared", "gruneisen_parameter": 0.8, "slope_cm-1_per_GPa": 2.5, "kinetic_energy_and_motion": "Ba 51%, Sb 49%"}, {"frequency_cm-1": 101, "symmetry": "B2g", "allowed_in": "Raman", "gruneisen_parameter": 0.7, "slope_cm-1_per_GPa": 2.5, "kinetic_energy_and_motion": "Ba 95%"}, {"frequency_cm-1": 102, "symmetry": "A2g", "allowed_in": "neither Raman nor infrared", "gruneisen_parameter": 1.0, "slope_cm-1_per_GPa": 3.4, "kinetic_energy_and_motion": "Sb 100%"}, {"frequency_cm-1": 106, "symmetry": "Eu", "allowed_in": "infrared", "gruneisen_parameter": 1.3, "slope_cm-1_per_GPa": 4.7, "kinetic_energy_and_motion": "Sb 50%, Ba 50%"}, {"frequency_cm-1": 111, "symmetry": "A1g", "allowed_in": "Raman", "gruneisen_parameter": 1.0, "slope_cm-1_per_GPa": 3.7, "kinetic_energy_and_motion": "Sb 58%, Ba 42%"}, {"frequency_cm-1": 112, "symmetry": "Eg", "allowed_in": "Raman", "gruneisen_parameter": 1.3, "slope_cm-1_per_GPa": 5.0, "kinetic_energy_and_motion": "Sb 58%, Ba 41%"}, {"frequency_cm-1": 116, "symmetry": "A2u", "allowed_in": "infrared", "gruneisen_parameter": 1.1, "slope_cm-1_per_GPa": 4.4, "kinetic_energy_and_motion": "Sb 60%, Ba 40%"}, {"frequency_cm-1": 118, "symmetry": "Eu", "allowed_in": "infrared", "gruneisen_parameter": 1.0, "slope_cm-1_per_GPa": 3.9, "kinetic_energy_and_motion": "Ba 67%, Sb 31%"}, {"frequency_cm-1": 129, "symmetry": "B2g", "allowed_in": "Raman", "gruneisen_parameter": 1.0, "slope_cm-1_per_GPa": 4.5, "kinetic_energy_and_motion": "Sb 75%, Ba 25%"}, {"frequency_cm-1": 138, "symmetry": "B1u", "allowed_in": "neither Raman nor infrared", "gruneisen_parameter": 1.2, "slope_cm-1_per_GPa": 5.5, "kinetic_energy_and_motion": "Ba 95%"}, {"frequency_cm-1": 143, "symmetry": "A1g", "allowed_in": "Raman", "gruneisen_parameter": 1.1, "slope_cm-1_per_GPa": 5.2, "kinetic_energy_and_motion": "Ba 80%, Sb 20%"}, {"frequency_cm-1": 214, "symmetry": "Eg", "allowed_in": "Raman", "gruneisen_parameter": 1.53, "slope_cm-1_per_GPa": 11.1, "kinetic_energy_and_motion": "F 93%; stretches Ba–F"}, {"frequency_cm-1": 215, "symmetry": "Eu", "allowed_in": "infrared", "gruneisen_parameter": 1.55, "slope_cm-1_per_GPa": 11.2, "kinetic_energy_and_motion": "F 93%; stretches Ba–F"}, {"frequency_cm-1": 243, "symmetry": "A2u", "allowed_in": "infrared", "gruneisen_parameter": 1.24, "slope_cm-1_per_GPa": 10.1, "kinetic_energy_and_motion": "F 95%; stretches Ba–F"}, {"frequency_cm-1": 244, "symmetry": "B2g", "allowed_in": "Raman", "gruneisen_parameter": 1.25, "slope_cm-1_per_GPa": 10.3, "kinetic_energy_and_motion": "F 95%; stretches Ba–F"}], "bulk_modulus_GPa": 30, "percent_change_of_axes_for_1_percent_of_volume": {"a": 0.31, "c": 0.37}}, "ground_state": {"method": "r²SCAN+rVV10", "program": "dft", "energy_above_hull_meV_per_atom": 0, "magnetic_order": "none"}, "notes_on_the_results": {"notes": ["In its harmonic spectrum, by frozen waves, a mode at Γ or on the zone's boundary is too soft, beside the calculation's noise, to be sure of its frequency or that it's real."]}, "run_times": {"this_property": ["r²SCAN+rVV10 relaxation in a fixed cell, 5 runs (18 atoms, 75 k-points): from 11 s (1 step) to 24 s (4 steps) on 16 vCPUs (AMD EPYC), summing to 93 s.", "r²SCAN+rVV10 finite-difference Γ-point phonons with their ground state, 4 runs (18 atoms): from 3.3 min (32 k-points) to 13 min (128 k-points) on 16 vCPUs (Intel Xeon), summing to 40 min.", "Together these used 11 vCPU-hours."]}}